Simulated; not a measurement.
{"material": "amorphous Ga₀.₉Si₀.₁O₁.₅₅ on 4H-SiC", "family": "amorphous insulators on GaN and silicon carbide", "design": {"channel": "4H-SiC", "host": "Ga", "guest": "Si", "share": 0.1, "nitrogen": 0}, "what": "one periodic stack of amorphous Ga₀.₉Si₀.₁O₁.₅₅ and 4H-SiC(0001), with two interfaces", "formula": "Ga40C120H24O80Si124", "method": "Quenched from the melt with the learned potential PET-MAD, and partly relaxed in r²SCAN with the channel's inner planes held. The barriers use this stack's line-up, HSE06 edges for the channel, and dielectric-dependent PBE0 edges for the vibrating glass. The channel is two mirrored halves, whose backs are capped with hydrogen and face each other across a gap.", "check_against_measurements": {"summary": "Barriers for holes were compared with 18 photoemission values from three groups, mostly of simple oxides on GaN. A change of insulator within one group's values was 0.63 eV off, against 1.03 eV for predicting no change, but among the metal oxides alone it was hardly better than predicting no change. Barriers for electrons failed the same check (1.6 eV off, no better than no change), and oxynitrides, the interface's own dipole and the other properties are unchecked.", "properties": {"barrier for holes": {"bar": "missed, with an error in a change of 0.63 eV, where 0.5 was allowed and predicting no change gives 1.03", "least_change_taken_as_resolved": "0.65 eV"}}, "failed": {"barrier for electrons": "an error in a change of 1.63 eV, against a bar of 0.50 and 1.60 for predicting no change"}}, "known_limit": "Against 12 measured cases on GaN and SiC, ten of this method's conduction edges were within about 0.8 eV, as often high as low. MgO's was about 3 eV too low, and that of an oxide of Al and Ti 1.5 eV too high. So a change in the barrier for electrons between insulators was no better than predicting none.", "caveats": ["By our own rule, a cell is partly crystallised if its cations' strongest Bragg peak is over half a perfect crystal's. Glassy ones have 0.15 to 0.4 of it, and some lie between.", "The hybrid's gaps of these glasses can miss those of real films by about 2 eV either way. Silica's is 9.9 eV against a measured 8.9 (Afanas'ev and Stesmans, 2000), and MgO's barriers on GaN are 2.3 eV for holes and 0.1 for electrons, against a measured 1.2 and 2.8 (Supardan and colleagues, 2019)."], "quench_ps": 13.8, "partly_crystallised": false, "strongest_bragg_peak_of_the_cations": 0.286, "barriers_ev": {"electrons": -0.703, "holes": 2.73}, "r2scan_gap_at_one_k_point_ev": 1.804, "largest_force_left_ev_angstrom": 0.086, "structure_from_learned_potential": {"lattice_angstrom": [[9.228, 5.328, 0.0], [-9.228, 5.328, 0.0], [0.0, 0.0, 44.745]], "sites_fractional": [["Si", 0.0006, 0.5057, 0.6142], ["Si", 0.161, 0.835, 0.6154], ["Si", 0.0012, 0.0037, 0.6114], ["Si", 0.1698, 0.3402, 0.6113], ["Si", 0.335, 0.6708, 0.611], ["Si", 0.3349, 0.1708, 0.6125], ["Si", 0.5018, 0.5023, 0.6111], ["Si", 0.6646, 0.8355, 0.612], ["Si", 0.501, 0.9959, 0.6136], ["Si", 0.6611, 0.3318, 0.6149], ["Si", 0.8318, 0.6721, 0.6131], ["Si", 0.8368, 0.1717, 0.6126], ["C", 0.1667, 0.6708, 0.5995], ["C", 0.3332, 0.0004, 0.6005], ["C", 0.1676, 0.1708, 0.598], ["C", 0.3354, 0.5043, 0.5976], ["C", 0.5003, 0.8341, 0.5969], ["C", 0.5001, 0.3352, 0.5979], ["C", 0.6666, 0.6699, 0.5981], ["C", 0.8327, 0.0022, 0.5987], ["C", 0.6664, 0.1674, 0.5998], ["C", 0.831, 0.5016, 0.6005], ["C", 0.9988, 0.8354, 0.5982], ["C", 0.0018, 0.3394, 0.5986], ["Si", 0.1663, 0.6676, 0.5568], ["Si", 0.333, 0.9996, 0.5573], ["Si", 0.167, 0.1673, 0.5561], ["Si", 0.3337, 0.5007, 0.5557], ["Si", 0.5001, 0.8335, 0.5556], ["Si", 0.5002, 0.3334, 0.5562], ["Si", 0.6669, 0.6673, 0.5561], ["Si", 0.8329, 0.0002, 0.5563], ["Si", 0.6663, 0.1668, 0.557], ["Si", 0.8327, 0.5001, 0.5573], ["Si", 1.0, 0.8334, 0.5564], ["Si", 0.0001, 0.3347, 0.5564], ["C", 0.1667, 0.5, 0.5422], ["C", 0.3333, 0.8333, 0.5422], ["C", 0.1667, 1.0, 0.5422], ["C", 0.3333, 0.3333, 0.5422], ["C", 0.5, 0.6667, 0.5422], ["C", 0.5, 0.1667, 0.5422], ["C", 0.6667, 0.5, 0.5422], ["C", 0.8333, 0.8333, 0.5422], ["C", 0.6667, 1.0, 0.5422], ["C", 0.8333, 0.3333, 0.5422], ["C", 0.0, 0.6667, 0.5422], ["C", 0.0, 0.1667, 0.5422], ["Si", 0.1667, 0.5, 0.4999], ["Si", 0.3333, 0.8333, 0.4999], ["Si", 0.1667, 1.0, 0.4999], ["Si", 0.3333, 0.3333, 0.4999], ["Si", 0.5, 0.6667, 0.4999], ["Si", 0.5, 0.1667, 0.4999], ["Si", 0.6667, 0.5, 0.4999], ["Si", 0.8333, 0.8333, 0.4999], ["Si", 0.6667, 1.0, 0.4999], ["Si", 0.8333, 0.3333, 0.4999], ["Si", 0.0, 0.6667, 0.4999], ["Si", 0.0, 0.1667, 0.4999], ["C", 0.1667, 0.6667, 0.4858], ["C", 0.3333, 0.0, 0.4858], ["C", 0.1667, 0.1667, 0.4858], ["C", 0.3333, 0.5, 0.4858], ["C", 0.5, 0.8333, 0.4858], ["C", 0.5, 0.3333, 0.4858], ["C", 0.6667, 0.6667, 0.4858], ["C", 0.8333, 0.0, 0.4858], ["C", 0.6667, 0.1667, 0.4858], ["C", 0.8333, 0.5, 0.4858], ["C", 0.0, 0.8333, 0.4858], ["C", 0.0, 0.3333, 0.4858], ["Si", 0.1667, 0.6667, 0.4436], ["Si", 0.3333, 0.0, 0.4436], ["Si", 0.1667, 0.1667, 0.4436], ["Si", 0.3333, 0.5, 0.4436], ["Si", 0.5, 0.8333, 0.4436], ["Si", 0.5, 0.3333, 0.4436], ["Si", 0.6667, 0.6667, 0.4436], ["Si", 0.8333, 0.0, 0.4436], ["Si", 0.6667, 0.1667, 0.4436], ["Si", 0.8333, 0.5, 0.4436], ["Si", 0.0, 0.8333, 0.4436], ["Si", 0.0, 0.3333, 0.4436], ["C", 1.0, 0.5, 0.4297], ["C", 0.1667, 0.8333, 0.4297], ["C", 0.0, 0.0, 0.4297], ["C", 0.1667, 0.3333, 0.4297], ["C", 0.3333, 0.6667, 0.4297], ["C", 0.3333, 0.1667, 0.4297], ["C", 0.5, 0.5, 0.4297], ["C", 0.6667, 0.8333, 0.4297], ["C", 0.5, 1.0, 0.4297], ["C", 0.6667, 0.3333, 0.4297], ["C", 0.8333, 0.6667, 0.4297], ["C", 0.8333, 0.1667, 0.4297], ["Si", 1.0, 0.5, 0.3874], ["Si", 0.1667, 0.8333, 0.3874], ["Si", 0.0, 0.0, 0.3874], ["Si", 0.1667, 0.3333, 0.3874], ["Si", 0.3333, 0.6667, 0.3874], ["Si", 0.3333, 0.1667, 0.3874], ["Si", 0.5, 0.5, 0.3874], ["Si", 0.6667, 0.8333, 0.3874], ["Si", 0.5, 1.0, 0.3874], ["Si", 0.6667, 0.3333, 0.3874], ["Si", 0.8333, 0.6667, 0.3874], ["Si", 0.8333, 0.1667, 0.3874], ["C", 0.1667, 0.6667, 0.3733], ["C", 0.3333, 0.0, 0.3733], ["C", 0.1667, 0.1667, 0.3733], ["C", 0.3333, 0.5, 0.3733], ["C", 0.5, 0.8333, 0.3733], ["C", 0.5, 0.3333, 0.3733], ["C", 0.6667, 0.6667, 0.3733], ["C", 0.8333, 0.0, 0.3733], ["C", 0.6667, 0.1667, 0.3733], ["C", 0.8333, 0.5, 0.3733], ["C", 0.0, 0.8333, 0.3733], ["C", 0.0, 0.3333, 0.3733], ["H", 0.1667, 0.6667, 0.3494], ["H", 0.3333, 0.0, 0.3494], ["H", 0.1667, 0.1667, 0.3494], ["H", 0.3333, 0.5, 0.3494], ["H", 0.5, 0.8333, 0.3494], ["H", 0.5, 0.3333, 0.3494], ["H", 0.6667, 0.6667, 0.3494], ["H", 0.8333, 0.0, 0.3494], ["H", 0.6667, 0.1667, 0.3494], ["H", 0.8333, 0.5, 0.3494], ["H", 0.0, 0.8333, 0.3494], ["H", 0.0, 0.3333, 0.3494], ["Si", 0.0029, 0.5045, 0.0007], ["Si", 0.171, 0.8386, 0.9997], ["Si", 0.0028, 0.0041, 0.9995], ["Si", 0.1666, 0.335, 0.9999], ["Si", 0.3319, 0.6687, 0.9995], ["Si", 0.333, 0.1698, 0.9989], ["Si", 0.4976, 0.4989, 0.0008], ["Si", 0.6683, 0.8338, 0.002], ["Si", 0.5029, 0.001, 0.9994], ["Si", 0.669, 0.334, 0.9997], ["Si", 0.8341, 0.6661, 0.001], ["Si", 0.8316, 0.1643, 0.9994], ["C", 0.1679, 0.6701, 0.0144], ["C", 0.3374, 0.0044, 0.0136], ["C", 0.1676, 0.1696, 0.0144], ["C", 0.3323, 0.5017, 0.0139], ["C", 0.5003, 0.8333, 0.0141], ["C", 0.501, 0.334, 0.0136], ["C", 0.667, 0.6662, 0.0144], ["C", 0.8346, 0.0009, 0.0144], ["C", 0.6677, 0.1667, 0.0137], ["C", 0.8352, 0.5013, 0.0146], ["C", 0.0009, 0.8351, 0.0132], ["C", 0.9984, 0.3334, 0.0132], ["Si", 0.167, 0.6675, 0.0563], ["Si", 0.3343, 0.0011, 0.0558], ["Si", 0.1669, 0.1672, 0.0561], ["Si", 0.3328, 0.5002, 0.0562], ["Si", 0.4996, 0.8332, 0.0563], ["Si", 0.4998, 0.3329, 0.0559], ["Si", 0.6667, 0.6664, 0.0566], ["Si", 0.8339, 0.0005, 0.0564], ["Si", 0.6667, 0.1665, 0.056], ["Si", 0.8337, 0.5002, 0.0565], ["Si", 0.0005, 0.8338, 0.0559], ["Si", 0.9994, 0.333, 0.056], ["C", 0.1667, 0.5, 0.0702], ["C", 0.3333, 0.8333, 0.0702], ["C", 0.1667, 1.0, 0.0702], ["C", 0.3333, 0.3333, 0.0702], ["C", 0.5, 0.6667, 0.0702], ["C", 0.5, 0.1667, 0.0702], ["C", 0.6667, 0.5, 0.0702], ["C", 0.8333, 0.8333, 0.0702], ["C", 0.6667, 1.0, 0.0702], ["C", 0.8333, 0.3333, 0.0702], ["C", 0.0, 0.6667, 0.0702], ["C", 0.0, 0.1667, 0.0702], ["Si", 0.1667, 0.5, 0.1125], ["Si", 0.3333, 0.8333, 0.1125], ["Si", 0.1667, 1.0, 0.1125], ["Si", 0.3333, 0.3333, 0.1125], ["Si", 0.5, 0.6667, 0.1125], ["Si", 0.5, 0.1667, 0.1125], ["Si", 0.6667, 0.5, 0.1125], ["Si", 0.8333, 0.8333, 0.1125], ["Si", 0.6667, 1.0, 0.1125], ["Si", 0.8333, 0.3333, 0.1125], ["Si", 0.0, 0.6667, 0.1125], ["Si", 0.0, 0.1667, 0.1125], ["C", 0.1667, 0.6667, 0.1266], ["C", 0.3333, 0.0, 0.1266], ["C", 0.1667, 0.1667, 0.1266], ["C", 0.3333, 0.5, 0.1266], ["C", 0.5, 0.8333, 0.1266], ["C", 0.5, 0.3333, 0.1266], ["C", 0.6667, 0.6667, 0.1266], ["C", 0.8333, 0.0, 0.1266], ["C", 0.6667, 0.1667, 0.1266], ["C", 0.8333, 0.5, 0.1266], ["C", 0.0, 0.8333, 0.1266], ["C", 0.0, 0.3333, 0.1266], ["Si", 0.1667, 0.6667, 0.1688], ["Si", 0.3333, 0.0, 0.1688], ["Si", 0.1667, 0.1667, 0.1688], ["Si", 0.3333, 0.5, 0.1688], ["Si", 0.5, 0.8333, 0.1688], ["Si", 0.5, 0.3333, 0.1688], ["Si", 0.6667, 0.6667, 0.1688], ["Si", 0.8333, 0.0, 0.1688], ["Si", 0.6667, 0.1667, 0.1688], ["Si", 0.8333, 0.5, 0.1688], ["Si", 0.0, 0.8333, 0.1688], ["Si", 0.0, 0.3333, 0.1688], ["C", 1.0, 0.5, 0.1828], ["C", 0.1667, 0.8333, 0.1828], ["C", 0.0, 0.0, 0.1828], ["C", 0.1667, 0.3333, 0.1828], ["C", 0.3333, 0.6667, 0.1828], ["C", 0.3333, 0.1667, 0.1828], ["C", 0.5, 0.5, 0.1828], ["C", 0.6667, 0.8333, 0.1828], ["C", 0.5, 1.0, 0.1828], ["C", 0.6667, 0.3333, 0.1828], ["C", 0.8333, 0.6667, 0.1828], ["C", 0.8333, 0.1667, 0.1828], ["Si", 1.0, 0.5, 0.2251], ["Si", 0.1667, 0.8333, 0.2251], ["Si", 0.0, 0.0, 0.2251], ["Si", 0.1667, 0.3333, 0.2251], ["Si", 0.3333, 0.6667, 0.2251], ["Si", 0.3333, 0.1667, 0.2251], ["Si", 0.5, 0.5, 0.2251], ["Si", 0.6667, 0.8333, 0.2251], ["Si", 0.5, 1.0, 0.2251], ["Si", 0.6667, 0.3333, 0.2251], ["Si", 0.8333, 0.6667, 0.2251], ["Si", 0.8333, 0.1667, 0.2251], ["C", 0.1667, 0.6667, 0.2392], ["C", 0.3333, 0.0, 0.2392], ["C", 0.1667, 0.1667, 0.2392], ["C", 0.3333, 0.5, 0.2392], ["C", 0.5, 0.8333, 0.2392], ["C", 0.5, 0.3333, 0.2392], ["C", 0.6667, 0.6667, 0.2392], ["C", 0.8333, 0.0, 0.2392], ["C", 0.6667, 0.1667, 0.2392], ["C", 0.8333, 0.5, 0.2392], ["C", 0.0, 0.8333, 0.2392], ["C", 0.0, 0.3333, 0.2392], ["H", 0.1667, 0.6667, 0.2631], ["H", 0.3333, 0.0, 0.2631], ["H", 0.1667, 0.1667, 0.2631], ["H", 0.3333, 0.5, 0.2631], ["H", 0.5, 0.8333, 0.2631], ["H", 0.5, 0.3333, 0.2631], ["H", 0.6667, 0.6667, 0.2631], ["H", 0.8333, 0.0, 0.2631], ["H", 0.6667, 0.1667, 0.2631], ["H", 0.8333, 0.5, 0.2631], ["H", 0.0, 0.8333, 0.2631], ["H", 0.0, 0.3333, 0.2631], ["Ga", 0.2862, 0.7471, 0.7215], ["Ga", 0.3466, 0.8564, 0.9376], ["O", 0.2115, 0.9738, 0.7995], ["O", 0.3588, 0.6992, 0.7541], ["Ga", 0.2534, 0.5396, 0.8494], ["Ga", 0.6392, 0.4746, 0.8959], ["O", 0.2055, 0.5564, 0.8109], ["O", 0.6742, 0.827, 0.9644], ["O", 0.6461, 0.8278, 0.6492], ["O", 0.5061, 0.5054, 0.648], ["Ga", 0.5183, 0.8692, 0.7707], ["O", 0.3245, 0.3336, 0.6932], ["O", 0.8174, 0.6481, 0.9634], ["O", 0.1138, 0.3638, 0.7538], ["O", 0.0979, 0.6979, 0.7841], ["O", 0.612, 0.2057, 0.8099], ["Si", 0.8771, 0.2007, 0.684], ["O", 0.5957, 0.6278, 0.817], ["O", 0.0061, 0.5155, 0.9636], ["Ga", 0.7684, 0.5079, 0.7267], ["O", 0.397, 0.4689, 0.778], ["O", 0.6762, 0.9387, 0.8449], ["O", 0.857, 0.183, 0.6484], ["O", 0.6306, 0.4868, 0.6982], ["Ga", 0.151, 0.8133, 0.8911], ["Si", 0.0092, 0.5247, 0.6868], ["O", 0.8261, 0.6945, 0.6496], ["Ga", 0.5898, 0.6202, 0.7742], ["Ga", 0.1418, 0.2158, 0.8458], ["Ga", 0.7948, 0.1359, 0.8388], ["Ga", 0.7196, 0.3616, 0.8361], ["O", 0.3057, 0.3982, 0.8512], ["O", 0.9009, 0.9139, 0.8092], ["Ga", 0.0563, 0.6075, 0.8217], ["O", 0.8484, 0.0249, 0.9133], ["Ga", 0.177, 0.015, 0.9371], ["O", 0.3003, 0.9713, 0.913], ["Ga", 0.5723, 0.0725, 0.7121], ["O", 0.6859, 0.3401, 0.9639], ["O", 0.6221, 0.4398, 0.855], ["O", 0.5802, 0.0481, 0.7533], ["O", 0.0988, 0.7711, 0.8493], ["O", 0.5173, 0.8592, 0.9162], ["Ga", 0.9507, 0.3554, 0.8808], ["Ga", 0.9412, 0.0801, 0.7875], ["O", 0.8518, 0.8025, 0.8616], ["O", 0.3162, 0.5045, 0.9155], ["O", 0.8691, 0.4801, 0.8141], ["O", 0.1637, 0.3436, 0.9631], ["Ga", 0.4978, 0.317, 0.6769], ["O", 0.021, 0.1899, 0.6937], ["O", 0.8244, 0.1568, 0.7977], ["O", 0.7328, 0.0776, 0.6992], ["O", 0.3183, 0.6735, 0.9632], ["O", 0.3335, 0.1845, 0.649], ["Ga", 0.3328, 0.3399, 0.932], ["Ga", 0.2929, 0.2635, 0.7825], ["O", 0.1759, 0.5899, 0.6989], ["Ga", 0.0418, 0.8961, 0.8333], ["O", 0.8313, 0.81, 0.6995], ["O", 0.4451, 0.8979, 0.8052], ["O", 0.0072, 0.5182, 0.6504], ["Ga", 0.712, 0.2204, 0.7744], ["Ga", 0.3484, 0.4975, 0.6723], ["Si", 0.1395, 0.8518, 0.7713], ["O", 0.633, 0.6553, 0.9072], ["O", 0.2403, 0.1761, 0.7466], ["Ga", 0.4663, 0.6776, 0.9021], ["O", 0.0121, 0.0171, 0.9633], ["Ga", 0.6814, 0.9781, 0.939], ["O", 0.1863, 0.3527, 0.648], ["Ga", 0.1687, 0.1761, 0.67], ["Ga", 0.409, 0.0672, 0.8168], ["O", 0.9761, 0.2144, 0.8577], ["Ga", 0.9396, 0.9446, 0.8906], ["Ga", 0.993, 0.8497, 0.6731], ["O", 0.503, 0.9594, 0.6491], ["O", 0.0069, 0.3504, 0.9187], ["Ga", 0.1675, 0.5254, 0.9354], ["O", 0.7309, 0.3441, 0.746], ["O", 0.5146, 0.99, 0.9628], ["O", 0.4982, 0.5063, 0.9641], ["O", 0.4207, 0.7007, 0.8623], ["O", 0.1587, 0.1746, 0.918], ["O", 0.4008, 0.2558, 0.8135], ["O", 0.9211, 0.0502, 0.7478], ["Ga", 0.0896, 0.2114, 0.7321], ["O", 0.1226, 0.2044, 0.804], ["O", 0.1868, 0.8575, 0.9637], ["Ga", 0.247, 0.5212, 0.773], ["O", 0.2607, 0.8943, 0.7423], ["O", 0.4993, 0.6741, 0.6898], ["O", 0.0164, 0.8695, 0.7559], ["O", 0.9114, 0.3564, 0.6964], ["O", 0.6375, 0.3177, 0.6506], ["O", 0.7641, 0.2581, 0.864], ["Ga", 0.662, 0.6606, 0.9474], ["Ga", 0.7339, 0.8054, 0.8329], ["O", 0.1338, 0.8262, 0.6512], ["O", 0.6575, 0.8154, 0.7674], ["O", 0.0822, 0.5209, 0.8617], ["O", 0.7391, 0.6344, 0.752], ["O", 0.94, 0.6111, 0.7037], ["O", 0.4474, 0.8729, 0.6993], ["O", 0.3527, 0.6743, 0.6484], ["O", 0.1347, 0.014, 0.6958], ["O", 0.1061, 0.0447, 0.8612], ["O", 0.8177, 0.5007, 0.9054], ["Ga", 0.2799, 0.0603, 0.7214], ["O", 0.4136, 0.0064, 0.8549], ["Ga", 0.4773, 0.8836, 0.8459], ["Ga", 0.6705, 0.66, 0.6782], ["Ga", 0.8382, 0.4868, 0.9445], ["O", 0.3225, 0.1764, 0.9627], ["O", 0.8273, 0.1433, 0.9623], ["Si", 0.4962, 0.8139, 0.6675], ["Ga", 0.8454, 0.8429, 0.7406], ["Ga", 0.0034, 0.1789, 0.9374], ["O", 0.4639, 0.1602, 0.7053], ["Ga", 0.4786, 0.437, 0.8324], ["O", 0.2017, 0.6932, 0.9133], ["O", 0.0125, 0.0129, 0.6479], ["O", 0.0244, 0.8612, 0.9122], ["O", 0.4743, 0.3402, 0.9107]]}, "structure_after_r2scan": {"lattice_angstrom": [[9.228, 5.328, 0.0], [-9.228, 5.328, 0.0], [0.0, 0.0, 44.745]], "sites_fractional": [["Si", 0.9993, 0.5033, 0.6139], ["Si", 0.1601, 0.8328, 0.6151], ["Si", 0.9999, 0.0015, 0.6111], ["Si", 0.1683, 0.3376, 0.6111], ["Si", 0.3337, 0.6682, 0.6108], ["Si", 0.3338, 0.1685, 0.6122], ["Si", 0.5008, 0.5002, 0.6109], ["Si", 0.6637, 0.8336, 0.6117], ["Si", 0.4998, 0.9937, 0.6135], ["Si", 0.66, 0.3293, 0.6147], ["Si", 0.8306, 0.6697, 0.6127], ["Si", 0.8356, 0.1693, 0.6124], ["C", 0.1658, 0.6687, 0.5996], ["C", 0.3325, 0.9986, 0.6006], ["C", 0.1666, 0.1687, 0.5979], ["C", 0.3343, 0.5021, 0.5976], ["C", 0.499, 0.832, 0.5969], ["C", 0.4991, 0.3333, 0.5979], ["C", 0.6655, 0.668, 0.598], ["C", 0.8319, 0.0005, 0.5987], ["C", 0.6656, 0.1653, 0.5999], ["C", 0.8302, 0.4997, 0.6005], ["C", 0.9979, 0.8336, 0.5981], ["C", 0.0005, 0.3372, 0.5987], ["Si", 0.1663, 0.6674, 0.5568], ["Si", 0.3331, 0.9993, 0.5572], ["Si", 0.1668, 0.1671, 0.556], ["Si", 0.3336, 0.5004, 0.5557], ["Si", 0.4999, 0.8332, 0.5556], ["Si", 0.5001, 0.3331, 0.5561], ["Si", 0.6666, 0.667, 0.556], ["Si", 0.8326, 0.9998, 0.5562], ["Si", 0.6662, 0.1664, 0.557], ["Si", 0.8325, 0.4997, 0.5572], ["Si", 0.9998, 0.8331, 0.5563], ["Si", 0.0, 0.3344, 0.5564], ["C", 0.1667, 0.5, 0.5422], ["C", 0.3333, 0.8333, 0.5422], ["C", 0.1667, 1.0, 0.5422], ["C", 0.3333, 0.3333, 0.5422], ["C", 0.5, 0.6667, 0.5422], ["C", 0.5, 0.1667, 0.5422], ["C", 0.6667, 0.5, 0.5422], ["C", 0.8333, 0.8333, 0.5422], ["C", 0.6667, 1.0, 0.5422], ["C", 0.8333, 0.3333, 0.5422], ["C", 0.0, 0.6667, 0.5422], ["C", 0.0, 0.1667, 0.5422], ["Si", 0.1667, 0.5, 0.4999], ["Si", 0.3333, 0.8333, 0.4999], ["Si", 0.1667, 1.0, 0.4999], ["Si", 0.3333, 0.3333, 0.4999], ["Si", 0.5, 0.6667, 0.4999], ["Si", 0.5, 0.1667, 0.4999], ["Si", 0.6667, 0.5, 0.4999], ["Si", 0.8333, 0.8333, 0.4999], ["Si", 0.6667, 1.0, 0.4999], ["Si", 0.8333, 0.3333, 0.4999], ["Si", 0.0, 0.6667, 0.4999], ["Si", 0.0, 0.1667, 0.4999], ["C", 0.1667, 0.6667, 0.4858], ["C", 0.3333, 0.0, 0.4858], ["C", 0.1667, 0.1667, 0.4858], ["C", 0.3333, 0.5, 0.4858], ["C", 0.5, 0.8333, 0.4858], ["C", 0.5, 0.3333, 0.4858], ["C", 0.6667, 0.6667, 0.4858], ["C", 0.8333, 0.0, 0.4858], ["C", 0.6667, 0.1667, 0.4858], ["C", 0.8333, 0.5, 0.4858], ["C", 0.0, 0.8333, 0.4858], ["C", 0.0, 0.3333, 0.4858], ["Si", 0.1667, 0.6667, 0.4436], ["Si", 0.3333, 0.0, 0.4436], ["Si", 0.1667, 0.1667, 0.4436], ["Si", 0.3333, 0.5, 0.4436], ["Si", 0.5, 0.8333, 0.4436], ["Si", 0.5, 0.3333, 0.4436], ["Si", 0.6667, 0.6667, 0.4436], ["Si", 0.8333, 0.0, 0.4436], ["Si", 0.6667, 0.1667, 0.4436], ["Si", 0.8333, 0.5, 0.4436], ["Si", 0.0, 0.8333, 0.4436], ["Si", 0.0, 0.3333, 0.4436], ["C", 1.0, 0.5, 0.4297], ["C", 0.1667, 0.8333, 0.4297], ["C", 0.0, 0.0, 0.4297], ["C", 0.1667, 0.3333, 0.4297], ["C", 0.3333, 0.6667, 0.4297], ["C", 0.3333, 0.1667, 0.4297], ["C", 0.5, 0.5, 0.4297], ["C", 0.6667, 0.8333, 0.4297], ["C", 0.5, 1.0, 0.4297], ["C", 0.6667, 0.3333, 0.4297], ["C", 0.8333, 0.6667, 0.4297], ["C", 0.8333, 0.1667, 0.4297], ["Si", 1.0, 0.5, 0.3874], ["Si", 0.1667, 0.8333, 0.3874], ["Si", 0.0, 0.0, 0.3874], ["Si", 0.1667, 0.3333, 0.3874], ["Si", 0.3333, 0.6667, 0.3874], ["Si", 0.3333, 0.1667, 0.3874], ["Si", 0.5, 0.5, 0.3874], ["Si", 0.6667, 0.8333, 0.3874], ["Si", 0.5, 1.0, 0.3874], ["Si", 0.6667, 0.3333, 0.3874], ["Si", 0.8333, 0.6667, 0.3874], ["Si", 0.8333, 0.1667, 0.3874], ["C", 0.1667, 0.6667, 0.3733], ["C", 0.3333, 0.0, 0.3733], ["C", 0.1667, 0.1667, 0.3733], ["C", 0.3333, 0.5, 0.3733], ["C", 0.5, 0.8333, 0.3733], ["C", 0.5, 0.3333, 0.3733], ["C", 0.6667, 0.6667, 0.3733], ["C", 0.8333, 0.0, 0.3733], ["C", 0.6667, 0.1667, 0.3733], ["C", 0.8333, 0.5, 0.3733], ["C", 0.0, 0.8333, 0.3733], ["C", 0.0, 0.3333, 0.3733], ["H", 0.1667, 0.6667, 0.3494], ["H", 0.3333, 0.0, 0.3494], ["H", 0.1667, 0.1667, 0.3494], ["H", 0.3333, 0.5, 0.3494], ["H", 0.5, 0.8333, 0.3494], ["H", 0.5, 0.3333, 0.3494], ["H", 0.6667, 0.6667, 0.3494], ["H", 0.8333, 0.0, 0.3494], ["H", 0.6667, 0.1667, 0.3494], ["H", 0.8333, 0.5, 0.3494], ["H", 0.0, 0.8333, 0.3494], ["H", 0.0, 0.3333, 0.3494], ["Si", 0.0028, 0.502, 0.0007], ["Si", 0.1704, 0.8363, 0.9997], ["Si", 0.0024, 0.0016, 0.9996], ["Si", 0.1666, 0.3328, 1.0], ["Si", 0.3314, 0.6664, 0.9996], ["Si", 0.3329, 0.1677, 0.9989], ["Si", 0.4972, 0.4966, 0.0007], ["Si", 0.6677, 0.8314, 0.0019], ["Si", 0.5025, 0.9987, 0.9992], ["Si", 0.6684, 0.332, 0.9996], ["Si", 0.8343, 0.6642, 0.001], ["Si", 0.8311, 0.1619, 0.9993], ["C", 0.1675, 0.668, 0.0143], ["C", 0.337, 0.0024, 0.0134], ["C", 0.1674, 0.1675, 0.0143], ["C", 0.3322, 0.4998, 0.0138], ["C", 0.5001, 0.8313, 0.0139], ["C", 0.5008, 0.3321, 0.0135], ["C", 0.6668, 0.6641, 0.0143], ["C", 0.8342, 0.9987, 0.0142], ["C", 0.6672, 0.1649, 0.0134], ["C", 0.8351, 0.4994, 0.0144], ["C", 0.0008, 0.8331, 0.0132], ["C", 0.9984, 0.3315, 0.013], ["Si", 0.1668, 0.6671, 0.0563], ["Si", 0.3344, 0.0009, 0.0558], ["Si", 0.1669, 0.1669, 0.0561], ["Si", 0.3328, 0.4998, 0.0561], ["Si", 0.4995, 0.8329, 0.0562], ["Si", 0.4997, 0.3326, 0.0559], ["Si", 0.6666, 0.6661, 0.0566], ["Si", 0.8337, 0.0002, 0.0563], ["Si", 0.6665, 0.1661, 0.0559], ["Si", 0.8338, 0.5, 0.0564], ["Si", 0.0003, 0.8334, 0.0559], ["Si", 0.9993, 0.3326, 0.0559], ["C", 0.1667, 0.5, 0.0702], ["C", 0.3333, 0.8333, 0.0702], ["C", 0.1667, 1.0, 0.0702], ["C", 0.3333, 0.3333, 0.0702], ["C", 0.5, 0.6667, 0.0702], ["C", 0.5, 0.1667, 0.0702], ["C", 0.6667, 0.5, 0.0702], ["C", 0.8333, 0.8333, 0.0702], ["C", 0.6667, 1.0, 0.0702], ["C", 0.8333, 0.3333, 0.0702], ["C", 0.0, 0.6667, 0.0702], ["C", 0.0, 0.1667, 0.0702], ["Si", 0.1667, 0.5, 0.1125], ["Si", 0.3333, 0.8333, 0.1125], ["Si", 0.1667, 1.0, 0.1125], ["Si", 0.3333, 0.3333, 0.1125], ["Si", 0.5, 0.6667, 0.1125], ["Si", 0.5, 0.1667, 0.1125], ["Si", 0.6667, 0.5, 0.1125], ["Si", 0.8333, 0.8333, 0.1125], ["Si", 0.6667, 1.0, 0.1125], ["Si", 0.8333, 0.3333, 0.1125], ["Si", 0.0, 0.6667, 0.1125], ["Si", 0.0, 0.1667, 0.1125], ["C", 0.1667, 0.6667, 0.1266], ["C", 0.3333, 0.0, 0.1266], ["C", 0.1667, 0.1667, 0.1266], ["C", 0.3333, 0.5, 0.1266], ["C", 0.5, 0.8333, 0.1266], ["C", 0.5, 0.3333, 0.1266], ["C", 0.6667, 0.6667, 0.1266], ["C", 0.8333, 0.0, 0.1266], ["C", 0.6667, 0.1667, 0.1266], ["C", 0.8333, 0.5, 0.1266], ["C", 0.0, 0.8333, 0.1266], ["C", 0.0, 0.3333, 0.1266], ["Si", 0.1667, 0.6667, 0.1688], ["Si", 0.3333, 0.0, 0.1688], ["Si", 0.1667, 0.1667, 0.1688], ["Si", 0.3333, 0.5, 0.1688], ["Si", 0.5, 0.8333, 0.1688], ["Si", 0.5, 0.3333, 0.1688], ["Si", 0.6667, 0.6667, 0.1688], ["Si", 0.8333, 0.0, 0.1688], ["Si", 0.6667, 0.1667, 0.1688], ["Si", 0.8333, 0.5, 0.1688], ["Si", 0.0, 0.8333, 0.1688], ["Si", 0.0, 0.3333, 0.1688], ["C", 1.0, 0.5, 0.1828], ["C", 0.1667, 0.8333, 0.1828], ["C", 0.0, 0.0, 0.1828], ["C", 0.1667, 0.3333, 0.1828], ["C", 0.3333, 0.6667, 0.1828], ["C", 0.3333, 0.1667, 0.1828], ["C", 0.5, 0.5, 0.1828], ["C", 0.6667, 0.8333, 0.1828], ["C", 0.5, 1.0, 0.1828], ["C", 0.6667, 0.3333, 0.1828], ["C", 0.8333, 0.6667, 0.1828], ["C", 0.8333, 0.1667, 0.1828], ["Si", 1.0, 0.5, 0.2251], ["Si", 0.1667, 0.8333, 0.2251], ["Si", 0.0, 0.0, 0.2251], ["Si", 0.1667, 0.3333, 0.2251], ["Si", 0.3333, 0.6667, 0.2251], ["Si", 0.3333, 0.1667, 0.2251], ["Si", 0.5, 0.5, 0.2251], ["Si", 0.6667, 0.8333, 0.2251], ["Si", 0.5, 1.0, 0.2251], ["Si", 0.6667, 0.3333, 0.2251], ["Si", 0.8333, 0.6667, 0.2251], ["Si", 0.8333, 0.1667, 0.2251], ["C", 0.1667, 0.6667, 0.2392], ["C", 0.3333, 0.0, 0.2392], ["C", 0.1667, 0.1667, 0.2392], ["C", 0.3333, 0.5, 0.2392], ["C", 0.5, 0.8333, 0.2392], ["C", 0.5, 0.3333, 0.2392], ["C", 0.6667, 0.6667, 0.2392], ["C", 0.8333, 0.0, 0.2392], ["C", 0.6667, 0.1667, 0.2392], ["C", 0.8333, 0.5, 0.2392], ["C", 0.0, 0.8333, 0.2392], ["C", 0.0, 0.3333, 0.2392], ["H", 0.1667, 0.6667, 0.2631], ["H", 0.3333, 0.0, 0.2631], ["H", 0.1667, 0.1667, 0.2631], ["H", 0.3333, 0.5, 0.2631], ["H", 0.5, 0.8333, 0.2631], ["H", 0.5, 0.3333, 0.2631], ["H", 0.6667, 0.6667, 0.2631], ["H", 0.8333, 0.0, 0.2631], ["H", 0.6667, 0.1667, 0.2631], ["H", 0.8333, 0.5, 0.2631], ["H", 0.0, 0.8333, 0.2631], ["H", 0.0, 0.3333, 0.2631], ["Ga", 0.2846, 0.7386, 0.7209], ["Ga", 0.345, 0.8483, 0.9378], ["O", 0.2122, 0.9631, 0.7991], ["O", 0.3552, 0.6894, 0.7536], ["Ga", 0.2545, 0.5277, 0.849], ["Ga", 0.6377, 0.4665, 0.8962], ["O", 0.2086, 0.5485, 0.8106], ["O", 0.6734, 0.8227, 0.9643], ["O", 0.6451, 0.8251, 0.649], ["O", 0.505, 0.5021, 0.6481], ["Ga", 0.5146, 0.8585, 0.7706], ["O", 0.3233, 0.3295, 0.693], ["O", 0.8178, 0.6454, 0.9633], ["O", 0.111, 0.3516, 0.7539], ["O", 0.0956, 0.6871, 0.7843], ["O", 0.6099, 0.192, 0.8105], ["Si", 0.874, 0.1939, 0.6838], ["O", 0.5941, 0.6133, 0.8169], ["O", 0.0061, 0.5112, 0.9633], ["Ga", 0.7651, 0.4969, 0.7265], ["O", 0.3948, 0.4586, 0.7771], ["O", 0.6734, 0.9268, 0.8445], ["O", 0.8547, 0.1773, 0.6483], ["O", 0.6293, 0.4798, 0.6979], ["Ga", 0.1512, 0.8062, 0.8911], ["Si", 0.0062, 0.5177, 0.6866], ["O", 0.8247, 0.6913, 0.6494], ["Ga", 0.5877, 0.609, 0.7741], ["Ga", 0.1418, 0.202, 0.8459], ["Ga", 0.7949, 0.1237, 0.8387], ["Ga", 0.719, 0.3487, 0.8366], ["O", 0.3046, 0.3852, 0.8506], ["O", 0.897, 0.8998, 0.8093], ["Ga", 0.0554, 0.5942, 0.8216], ["O", 0.8456, 0.0159, 0.9133], ["Ga", 0.1762, 0.0076, 0.9373], ["O", 0.3, 0.9642, 0.913], ["Ga", 0.5694, 0.0651, 0.7121], ["O", 0.6846, 0.3382, 0.9636], ["O", 0.622, 0.4279, 0.8553], ["O", 0.5764, 0.0378, 0.7534], ["O", 0.0936, 0.7567, 0.8494], ["O", 0.516, 0.8511, 0.9159], ["Ga", 0.9519, 0.3416, 0.8807], ["Ga", 0.9393, 0.0666, 0.7875], ["O", 0.8478, 0.791, 0.8618], ["O", 0.3142, 0.4965, 0.9155], ["O", 0.8685, 0.4637, 0.814], ["O", 0.1642, 0.3383, 0.9629], ["Ga", 0.4952, 0.3113, 0.6764], ["O", 0.0177, 0.1836, 0.6936], ["O", 0.8231, 0.1444, 0.7976], ["O", 0.73, 0.0713, 0.6993], ["O", 0.3175, 0.6688, 0.963], ["O", 0.3314, 0.1809, 0.6489], ["Ga", 0.3306, 0.3316, 0.9326], ["Ga", 0.2907, 0.2536, 0.7822], ["O", 0.1729, 0.5815, 0.6987], ["Ga", 0.0341, 0.8801, 0.8339], ["O", 0.8302, 0.8026, 0.6993], ["O", 0.4422, 0.8857, 0.8052], ["O", 0.0049, 0.5136, 0.6503], ["Ga", 0.7099, 0.2097, 0.7748], ["Ga", 0.347, 0.4936, 0.6719], ["Si", 0.1387, 0.8413, 0.7713], ["O", 0.6322, 0.6477, 0.9073], ["O", 0.2378, 0.1661, 0.7464], ["Ga", 0.4652, 0.6689, 0.9025], ["O", 0.0111, 0.012, 0.9632], ["Ga", 0.6785, 0.973, 0.9393], ["O", 0.1849, 0.3481, 0.648], ["Ga", 0.167, 0.1726, 0.6696], ["Ga", 0.4059, 0.0538, 0.8171], ["O", 0.9757, 0.2001, 0.8577], ["Ga", 0.9354, 0.9336, 0.891], ["Ga", 0.9917, 0.8472, 0.6722], ["O", 0.5014, 0.9554, 0.6491], ["O", 0.007, 0.341, 0.9186], ["Ga", 0.1662, 0.5174, 0.9358], ["O", 0.7256, 0.3325, 0.7461], ["O", 0.5134, 0.9857, 0.9624], ["O", 0.4975, 0.5023, 0.9638], ["O", 0.4211, 0.6884, 0.8622], ["O", 0.1569, 0.1666, 0.9177], ["O", 0.4008, 0.2453, 0.8128], ["O", 0.9191, 0.0376, 0.7477], ["Ga", 0.0865, 0.1998, 0.7317], ["O", 0.1207, 0.1906, 0.8042], ["O", 0.1857, 0.8528, 0.9635], ["Ga", 0.2449, 0.511, 0.7724], ["O", 0.2574, 0.8842, 0.7419], ["O", 0.4996, 0.6699, 0.6894], ["O", 0.0148, 0.8584, 0.7562], ["O", 0.9075, 0.3495, 0.696], ["O", 0.635, 0.3133, 0.6504], ["O", 0.7653, 0.2458, 0.864], ["Ga", 0.6618, 0.6566, 0.9476], ["Ga", 0.7293, 0.7919, 0.833], ["O", 0.1325, 0.8232, 0.6511], ["O", 0.6519, 0.803, 0.7678], ["O", 0.0816, 0.5055, 0.8609], ["O", 0.7373, 0.624, 0.752], ["O", 0.9376, 0.6024, 0.7042], ["O", 0.4452, 0.8662, 0.6991], ["O", 0.3521, 0.6705, 0.6483], ["O", 0.1317, 0.0089, 0.6957], ["O", 0.1034, 0.0302, 0.8612], ["O", 0.8151, 0.4913, 0.9056], ["Ga", 0.2771, 0.0511, 0.721], ["O", 0.4061, 0.9895, 0.855], ["Ga", 0.4745, 0.8708, 0.8459], ["Ga", 0.6688, 0.6535, 0.6777], ["Ga", 0.8384, 0.4844, 0.9448], ["O", 0.3222, 0.1726, 0.9624], ["O", 0.8264, 0.1391, 0.9621], ["Si", 0.4955, 0.8098, 0.667], ["Ga", 0.8453, 0.8316, 0.7402], ["Ga", 0.0016, 0.1696, 0.9379], ["O", 0.4608, 0.1522, 0.7048], ["Ga", 0.4783, 0.4231, 0.8326], ["O", 0.2005, 0.6846, 0.9129], ["O", 0.0114, 0.0097, 0.6477], ["O", 0.0234, 0.8529, 0.9122], ["O", 0.4681, 0.3341, 0.9095]]}, "definitions": "The barrier for holes is the channel's valence edge less the insulator's, and that for electrons is the insulator's conduction edge less the channel's. By our own rule, the glass's valence edge passes over one filled level for every 20 anions, which in oxides usually puts it 0.2 to 0.7 eV under the highest, and with nitrogen can put it further. Its conduction edge passes over up to as many empty levels that are spread over fewer than ten atoms.", "run_times": ["r²SCAN and HSE06 on the channel's crystal (8 atoms): 8 s on 16 vCPUs (Intel Xeon).", "melt, quench and vibrations of the glass with PET-MAD, 6 runs (125 atoms): 2,671 to 3,158 s each on 4 vCPUs (AMD EPYC).", "r²SCAN relaxation of the glass in the DFT code, 6 runs (125 atoms): 157 to 601 s each on 16 vCPUs (AMD EPYC, Intel Xeon).", "levels of the glass in the DFT code, once with HSE06 and twice with dielectric-dependent PBE0, 6 runs (125 atoms): 372 to 672 s each on 16 vCPUs (AMD EPYC).", "melt and quench of the insulator on the channel with PET-MAD, 10 runs (292 atoms): 791 to 5,777 s each on 16 vCPUs (AMD EPYC, Intel Xeon).", "r²SCAN relaxation of the stack in the DFT code, 10 runs (388 atoms): 163 to 509 s each on 16 vCPUs (AMD EPYC, Intel Xeon)."]}